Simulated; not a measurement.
{"formula": "Sc5TiGa6", "space_group": "C2/m", "property": "altermagnetism and spin splitting", "method": {"name": "r²SCAN", "program": "dft", "known_error": "Its classing of a given order agreed with a second analysis for all 137 antiferromagnets in our tests, so it is as sure as the calculated order and structure."}, "notes": ["In the calculated order, spins are opposed in all of the Ti–Ti pairs at 4.99 Å and in none at 6.05 Å. The real crystal's pattern can be another.", "The remaining notes are on the crystal's structure and ground state.", "r²SCAN can give a metal moments that are too large, or that the real one lacks, and can choose the wrong order."], "values": {"is_altermagnet": false, "largest_spin_moment_within_a_sphere_μB": 1.02}, "structure": {"cell": {"a": 14.436, "b": 6.047, "c": 4.986, "beta": 93.65}, "sites": [["Sc", "2a", 0, 0, 0], ["Sc", "4i", 0.1683, 0, 0.6795], ["Sc", "4i", 0.3324, 0, 0.3133], ["Ti", "2b", 0, 0.5, 0], ["Ga", "4h", 0, 0.2604, 0.5], ["Ga", "8j", 0.1604, 0.2562, 0.1824]], "relaxed_in": "r²SCAN", "starting_structure": "a calculated one from the Alexandria database"}, "ground_state": {"method": "r²SCAN", "program": "dft", "energy_above_hull_meV_per_atom": 52, "magnetic_order": "antiferromagnetic"}, "notes_on_the_results": {"notes": ["It isn't an altermagnet, since a translation takes one spin's atoms to the other's, which makes the two spins' bands the same at every k-point. None of the orders that were searched is one."]}}